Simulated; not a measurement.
{"formula": "InAlN2", "space_group": "I-42d", "property": "band gap under pressure", "method": {"name": "r²SCAN, from cells of slightly less and more volume with the shape and atoms relaxed, at 0 K", "program": "dft", "known_error": "In our tests of r²SCAN on nine mostly stiff crystals without moments, the gap's dE/d ln V was on average 1.0 eV from the measured one and its dE/dP 7 meV per GPa, though a soft crystal's error per GPa can be many times that."}, "notes": ["The remaining notes are on the crystal's structure and ground state.", "The gap in r²SCAN is typically 20 to 30% too narrow, by our tests."], "structure": {"cell": {"a": 4.707, "c": 9.184}, "sites": [["In", "4a", 0, 0, 0], ["Al", "4b", 0, 0, 0.5], ["N", "8d", 0.2985, 0.25, 0.125]], "relaxed_in": "r²SCAN", "starting_structure": "a calculated one from the Alexandria database"}, "values": {"gap_slope_with_pressure_meV_per_GPa": 27.3, "gap_slope_with_log_volume_eV": -4.74, "least_direct_gap_slope_with_log_volume_eV": -4.74, "hydrostatic_bulk_modulus_GPa": 174}, "ground_state": {"method": "r²SCAN", "program": "dft", "energy_above_hull_meV_per_atom": 35, "band_gap_eV": 1.81, "magnetic_order": "none"}, "notes_on_the_results": {"notes": ["With 2% less and more volume (steps of 0.02 in ln V), and the shape and atoms relaxed, the pressure changes by +3.62 and −3.33 GPa, which is a bulk modulus of 174 GPa. Each 1% of volume changes a by 0.32% and c by 0.36%.", "The r²SCAN gap changes by +95 meV when squeezed and by −95 meV when stretched, so dE/d ln V is −4.74 eV and dE/dP is 27.3 meV per GPa.", "The gap stays direct, so the least direct gap has nearly the same slope.", "The remaining notes are on the crystal's structure and ground state.", "Another structure of this formula, one from the Materials Project in space group Pna2_1, lies 22 meV per atom below the crystal."]}, "run_times": {"this_property": ["r²SCAN relaxation in a fixed cell, 5 runs (8 atoms, 400 k-points): from 7 s (1 step) to 10 s (2 steps) on 4 vCPUs (AMD EPYC), summing to 43 s.", "r²SCAN single point with band energies, 3 runs (8 atoms, 5×5×5 k-mesh, bands at 39 k-points): 6 to 7 s each on 4 vCPUs (AMD EPYC), summing to 19 s.", "Together these used 4.1 vCPU-minutes."]}}